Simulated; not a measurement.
{"formula": "TiPd", "space_group": "Pmma", "property": "the formation energy and the cohesive energy", "method": {"name": "the RPA on formation and cohesion, starting from the crystal as relaxed in r²SCAN", "program": "VASP 6.6.1", "as_run": ["VASP calculated the energy by the RPA, with exact exchange, on r²SCAN's orbitals, for the structure that r²SCAN relaxed, and moved no atom."], "in_general": "Exact exchange plus correlation in the random-phase approximation (RPA), on r²SCAN's orbitals, for the relaxed crystal, its elements and most free atoms, without vibrations. It takes metals and magnets. In our tests it missed 41 measured formation enthalpies by 0.05 eV per atom on average, and r²SCAN by 0.07. Twelve light insulators' cohesive energies were 0.1 to 0.4 eV per atom below the measurements in Goldzak et al. (2022). VASP gives the exchange and correlation energies. In a second check, our DFT code repeats them for the crystal and most elements, but no free atom. Our own scripts combine and extrapolate runs with several cutoffs, k-meshes, boxes and frozen cores.", "caveats": ["In our two tests on magnetic alloys the RPA was no surer than r²SCAN: both came within 0.02 eV per atom of CoPt's measured formation enthalpy, and bound FePt about 0.1 too strongly.", "The error is judged from the changes with the k-mesh and from tests against a second program. The cohesive energy's error also has an allowance for the free atoms, which is largest, and partly a guess, for an open d shell. Both errors leave out the RPA's own error."]}, "notes": ["VASP calculated the energy by the RPA, with exact exchange, on r²SCAN's orbitals, for the structure that r²SCAN relaxed, and moved no atom.", "In our two tests on magnetic alloys the RPA was no surer than r²SCAN: both came within 0.02 eV per atom of CoPt's measured formation enthalpy, and bound FePt about 0.1 too strongly.", "The error is judged from the changes with the k-mesh and from tests against a second program. The cohesive energy's error also has an allowance for the free atoms, which is largest, and partly a guess, for an open d shell. Both errors leave out the RPA's own error. The calculations went as far as 48 k-points for TiPd, with reduced cutoffs on the finest mesh."], "values": {"formation_energy_by_the_RPA_in_eV_per_atom": null, "cohesive_energy_by_the_RPA_in_eV_per_atom": null}, "structure": {"cell": {"a": 4.504, "b": 2.84, "c": 4.856}, "sites": [["Ti", "2e", 0.25, 0, 0.1931], ["Pd", "2f", 0.25, 0.5, 0.6824]], "relaxed_in": "r²SCAN", "starting_structure": "a calculated one from the Materials Project"}, "notes_on_the_results": {"notes": ["Formation energy by the RPA: −0.50 ± 0.06 eV per atom, from hcp Ti (space group P6_3/mmc) and fcc Pd (space group Fm-3m), whose energies were found beforehand. Solid Ti and Pd are as r²SCAN+rVV10 relaxed them.", "This result is too unsure to count as a result, since TiPd's electrons didn't settle in the same state in all of its runs.", "r²SCAN itself gives a formation energy of −0.549 eV per atom, from ω-Ti (space group P6/mmm, lower in r²SCAN than its usual form).", "Cohesive energy by the RPA: 4.59 ± 0.32 eV per atom, from free atoms, without zero-point motion. For comparison, it gives 4.6 ± 0.6 for hcp Ti and 3.57 for fcc Pd, in eV per atom.", "r²SCAN itself gives a cohesive energy of 4.94 eV per atom.", "TiPd was run with spin, in the magnetic order that it was relaxed in, and r²SCAN's orbitals give it up to 0.6 μB on an atom."]}, "run_times": {"this_calculation": ["Choice of k-meshes: 1 s on 4 vCPUs (Intel Xeon).", "VASP, r²SCAN ground state, 2 runs (8 atoms, spin-polarised): 86 s (8 k-points) and 39 min (1,728 k-points) on 16 vCPUs (Intel Xeon).", "VASP, RPA@r²SCAN total energy with its ground state (8 atoms, 8 k-points, 460 eV cutoff, all bands, 307 eV response cutoff, spin-polarised): 70 min on 32 vCPUs (Intel Xeon).", "VASP, RPA@r²SCAN total energy at reduced cutoffs with its ground state (8 atoms, 8 k-points, 380 eV cutoff, bands to 220 eV, 150 eV response cutoff, spin-polarised): 10 min on 16 vCPUs (Intel Xeon).", "VASP, RPA@r²SCAN total energy at reduced cutoffs with its ground state, 2 runs (8 atoms, 380 eV cutoff, bands to 220 eV, 150 eV response cutoff, spin-polarised): 33 min (24 k-points) and 97 min (48 k-points) on 32 vCPUs.", "Together these used 120 vCPU-hours."]}}